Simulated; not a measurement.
{"formula": "AgMg2GaS4", "space_group": "I-42m", "property": "point defect", "of": {"defect": "Ga on Mg's site"}, "method": {"name": "DD-RSH-CAM supercell at one k-point, with the atoms held where r²SCAN left them after a search in PBEsol, and corrected for its size", "program": "VASP 6.6.1, with our DFT code for the band gap and the permittivities, and pydefect 0.10.1 for the correction", "known_error": "This sort of defect wasn't checked systematically, but donors' levels deeper than 0.1 eV were 0.4 eV from measured ones on average, and anion vacancies' 0.2 eV."}, "notes": ["Charges from +1 to −1 were calculated, in a supercell of 48 atoms whose images lie 10.5 Å apart. There, at one mean-value k-point, away from Γ, VASP relaxed nine defect structures with PBEsol, and then, with r²SCAN, the best at each charge that the defect held. A relaxation stops, often at its first step in the second functional, once it is predicted to gain under 4 meV more in the first or 8 meV in the second, and that gain is counted. One that runs out of steps may have up to 50 meV left. The size correction (after Kumagai and Oba) uses a static permittivity of 7.3.", "VASP then ran DD-RSH-CAM on four of the defect's structures and on the perfect cell, with the atoms held. Those are the states that were stable in r²SCAN or might become so, and the hybrid hasn't tested any other charge. The valence-band top is the perfect cell's highest level, moved by r²SCAN's step from its k-point to the true top, and the gap of 4.1 eV is DD-RSH-CAM's by our DFT code. DD-RSH-CAM's share of exact exchange falls from 100% at short range to 21% at long range, which is the inverse of the crystal's electronic permittivity, and is half way between at 0.4 Å.", "Only the nearest neighbours are listed, so longer bonds may be left out.", "The remaining notes are on the crystal's structure and ground state.", "r²SCAN puts Cu's and Ag's filled d levels too high, so such a compound's gap is typically 0.6 to 1.1 eV too narrow, and can close."], "caution": "Some of these results are doubtful; see the notes after them.", "values": {"host_band_gap_eV": 4.11, "stable_charges": [1, -1], "further_charges_may_be_stable": true, "transition_levels": [{"charges": "+1/-1", "above_valence_band_eV": 3.6, "below_conduction_band_eV": 0.51}]}, "structure": {"cell": {"a": 5.737, "c": 10.749}, "sites": [["Ag", "2a", 0, 0, 0], ["Mg", "4d", 0, 0.5, 0.25], ["Ga", "2b", 0, 0, 0.5], ["S", "8i", 0.2285, 0.2285, 0.3763]], "relaxed_in": "r²SCAN", "starting_structure": "a calculated one from the Alexandria database"}, "ground_state": {"method": "r²SCAN", "program": "our DFT code", "energy_above_hull_meV_per_atom": 12, "magnetic_order": "none"}, "notes_on_the_results": {"notes": ["As the Fermi level rises through the gap, the defect's charge goes from +1 to −1. (+1/−1) lies 3.60 eV above the valence-band top and 0.51 eV below the conduction-band bottom. It takes more than one electron at once, but there the charge 0 lies 0.03 eV higher, so near that a negative U isn't shown.", "Counting from the valence-band top, the study from r²SCAN's energies, in HSE06's gap of 3.3 eV, has (+1/0) at 2.53 eV; (0/−1) unsettled at 3.26 eV. That puts (+1/0) 0.74 eV below HSE06's conduction-band bottom. That study's energy at a charge of 0 isn't plain r²SCAN's, whose self-interaction tends to spread a carrier. The trapped electron's energy is taken from its orbital, as calculated in the same structure without that carrier. Not all of that study's levels are settled.", "At a charge of +1, it has 4 S at 2.32 Å, where Mg had 4 S at 2.45 Å. At a charge of −1, it has 3 S at 2.50 to 2.58 Å, 1 Ag at 2.76 Å and 1 Mg at 2.87 Å, where Mg had 4 S at 2.45 Å (of which 1 S is now 3.78 Å away), and lies 1.5 Å off the site.", "With self-interaction taken out, the study in r²SCAN traps an electron 0.74 eV from the conduction-band bottom, at a charge of 0. Methods can differ by half an eV or more on such a carrier, even on one structure."]}, "run_times": {"this_property": ["Our DFT code, r²SCAN DFPT permittivity and Born charges with their ground state (8 atoms, 5×5×5 k-mesh, further k-points of its own for the field's response): 34 s on 4 vCPUs (Intel Xeon 6975P-C).", "Our DFT code, RPA@r²SCAN dielectric matrix at one q-point with its ground state (8 atoms, 4 k-points, 738 empty bands, 150 eV screening cutoff): 12 s on 16 vCPUs (Intel Xeon).", "Our DFT code, DD-RSH-CAM single point (8 atoms, 75 k-points): 21 s on 16 vCPUs (AMD EPYC).", "Our DFT code, DD-RSH-CAM's screened stand-in single point with band energies (8 atoms, 75 k-points, bands at 1 k-point): 39 s on 16 vCPUs (AMD EPYC).", "Our DFT code, r²SCAN single point (8 atoms, 75 k-points): 8 s on 4 vCPUs (Intel Xeon Platinum 8488C).", "Our DFT code, HSE06 single point with band energies (8 atoms, 75 k-points, bands at 1 k-point): 30 s on 16 vCPUs (AMD EPYC).", "Our DFT code, r²SCAN single point with band energies (8 atoms, 5×5×5 k-mesh, bands at 4 k-points): 5 s on 4 vCPUs (Intel Xeon 6975P-C).", "Our DFT code, r²SCAN DFPT Γ-point phonons, permittivity and Born charges with their ground state (8 atoms, 5×5×5 k-mesh, further k-points of its own for the field's response): 43 s on 4 vCPUs (AMD EPYC 9R45).", "pydefect, finite-size charge corrections, 14 runs: 2 to 4 s each on 4 vCPUs, summing to 36 s.", "Its runs, timed or not, include those on the perfect crystal, and the semilocal search for the defect's structures."]}}